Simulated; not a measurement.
{"step": "CH3C* → CH3* + C*", "face": "Mo(321)", "about": "Part of a network of reactions for the thermal atomic layer deposition of Mo on itself. The slab was cut from the crystal at rev-vdW-DF2's lattice (a = 3.149 Å), and is 8.2 Å thick, with its lowest 45% of atoms held. It has narrow (110) terraces, between close-packed steps. In rev-vdW-DF2's tests of this slab with Cl, CO and an adatom, a finer k-mesh than the energies' moved an energy of adsorption by up to 0.02 eV (0.9%), a wider cell (where the site was the same) by 0.010 eV (0.5%), and more held layers by 0.007 eV (0.4%), where the percentages are of those energies' mean size.", "method": "Plane-wave PAW DFT in our DFT code. rev-vdW-DF2 made the structures and vibrations, from starts that learned potentials proposed, and r²SCAN+rVV10, optB88-vdW and RPBE are single points on those structures. optB88-vdW is close kin to rev-vdW-DF2, so their agreement shows little, and RPBE has no dispersion, so it binds large fragments too weakly. A star marks what is adsorbed. Each fragment is alone in its cell on a clean face, where a film that grows is crowded and rough. Energies are electronic, with no zero-point energy unless they say so. The slab is Mo66, with its lowest 30 atoms held, in a cell of 1.11 nm² by 25 Å, with a dipole correction. Its k-mesh is 2×2 shifted for structures and 3×3 for energies, which are extrapolated from a Gaussian smearing of 0.2 eV. Each energy had a search for lower electronic states. rev-vdW-DF2's also tested for a magnet, and the other methods have spin only where it found one. Wavenumbers are with the slab held still, so by the reduced mass the stretch of a bond to one of its atoms is too low, by up to about half where that atom is much the lighter. Reactants and products are each at their lowest found, and apart, from runs that aren't among those timed here. Atoms count as bonded within 1.22 times the sum of their covalent radii plus 0.1 Å, and hollows of different stacking aren't told apart.", "search": "The learned potential PET-MAD began 18 scans and 40 guesses with the bonds half made, and refined the lowest, which it also tried at 24 other places. Another learned potential climbed from 32 copies of the lowest tops. DFT tried 2 of the lowest paths, and a lower one may exist. Moves between sites and conformers are taken to be faster than the step. One calculator jumped between all these structures, which is the likely cause of any warning on its trajectory's energy.", "known_errors": ["Against 15 barriers of small molecules on Ru, Rh, Ir and NiAl, derived from measurements (three are those of functionals that match molecular beams, one of them RPBE), the mean absolute error was 0.41 eV (46% of the mean size) in rev-vdW-DF2, 0.50 (55%) in r²SCAN+rVV10, 0.35 (39%) in optB88-vdW and 0.16 (18%) in RPBE. On average rev-vdW-DF2 put the 7 from the gas 0.56 eV (77%) too low, the 5 splittings on the surface 0.29 eV (31%) too low and the 3 recombinations 0.28 eV (22%) too high. In rev-vdW-DF2, 29 differences between them of over 0.2 eV (0.87 on average) were 58% off, and 86% had the right sign. So rev-vdW-DF2 missed our pass mark (0.2 eV and 25%, with differences under 50% off and 85% right in sign). RPBE met it. Trends between faces are barely tested. No measured case had a halogen, a precursor or a large ligand, or was on Mo or a silicide.", "A random 162 steps were searched again on PET-MAD alone, about three times as hard and from another seed. In rev-vdW-DF2 its top was over 0.1 eV lower (about 14% of a typical barrier) in 24, and that much higher in 11. Only 10 of the lower ones were converged saddles that lead to the products, and those were at most 0.5 eV lower.", "As a test of the program alone, VASP made r²SCAN+rVV10 single points on the same structures for 1099 steps of smaller fragments without spin. Its barriers differed from our DFT code's by a mean 0.004 eV (0.6% of their mean size), and by at most 0.03."], "outcome": "The top is a saddle that was converged on DFT's forces, with a negative curvature along its mode. DFT relaxations from its two sides gave the structures before and after it. Those could stop at 0.05 eV/Å, so either may be a shelf and no true minimum.", "top_above_the_reactants_eV": {"rev-vdW-DF2": 1.11, "r²SCAN+rVV10": 1.18, "optB88-vdW": 1.09, "RPBE": 1.03, "range": "0.15 eV, 14% of their mean size (0.09 eV without RPBE)"}, "reaction_energy_eV": {"rev-vdW-DF2": -0.24, "r²SCAN+rVV10": -0.35, "optB88-vdW": -0.27, "RPBE": -0.34, "range": "0.11 eV, 37% of their mean size (0.11 eV without RPBE)", "signs": "agree"}, "rates": {"about": "By transition-state theory, at kT/h over the highest in free energy of the top and the two sides, with no tunnelling, diffusion or count of equivalent paths. Where two fragments meet, a constant is per site, and is to be multiplied by both coverages. The adsorbate's atoms vibrate harmonically on a rigid slab, with imaginary modes and those under 50 cm⁻¹ raised to that, which understates the entropy of what is loosely bound.", "°C": [200, 300, 400], "forward": {"rev-vdW-DF2_zero_point_change_to_the_top_eV": -0.08, "rev-vdW-DF2_prefactor_over_the_top_at_300_°C_per_s": "2.2e+13", "log10_rate_constant_per_s": {"rev-vdW-DF2": [2.2, 4.2, 5.6], "r²SCAN+rVV10": [1.5, 3.7, 5.2], "optB88-vdW": [2.4, 4.4, 5.8], "RPBE": [3.0, 4.9, 6.3], "range": [1.5, 1.2, 1.1], "range_without_RPBE": [0.9, 0.7, 0.6]}}, "backward": {"rev-vdW-DF2_zero_point_change_to_the_top_eV": 0.01, "rev-vdW-DF2_prefactor_over_the_top_at_300_°C_per_s": "7.5e+12", "log10_rate_constant_per_s": {"rev-vdW-DF2": [-1.6, 0.9, 2.7], "r²SCAN+rVV10": [-3.5, -0.6, 1.4], "optB88-vdW": [-1.7, 0.9, 2.7], "RPBE": [-1.8, 0.7, 2.6], "range": [1.9, 1.5, 1.3], "range_without_RPBE": [1.9, 1.5, 1.3]}}}, "in_rev-vdW-DF2": {"apart": {"CH3C*": "C to 4 Mo; C to 1 Mo; H to 1 Mo", "CH3*": "C to 2 Mo", "C*": "C to 4 Mo"}, "along_the_path": {"before": {"eV_against_the_top_on_the_structures_mesh": -1.13, "parting_C1–C2_Å": 1.51, "bonded": "C to 4 Mo; C to 1 Mo; H to 1 Mo"}, "top": {"eV_against_the_top_on_the_structures_mesh": 0.0, "parting_C1–C2_Å": 2.12, "bonded": "C to 4 Mo; C to 1 Mo"}, "after": {"eV_against_the_top_on_the_structures_mesh": -1.28, "parting_C1–C2_Å": 3.09, "bonded": "C to 4 Mo; C to 2 Mo"}}, "at_the_top": {"bonds_to_the_slab_Å": {"C1–Mo(s)": [2.09, 2.11, 2.12, 2.16], "C2–Mo(s)": [2.28]}, "own_bonds_Å": {"C2–H3": 1.09, "C2–H4": 1.09, "C2–H5": 1.12}, "bader_charge_e": -1.21, "bader_charges_e": {"C1": -1.03, "C2": -0.26, "H3": 0.03, "H4": 0.04, "H5": -0.0}, "work_function_eV": {"clean": 4.45, "with_it": 4.33}, "d_band_centre_of_the_bonded_atoms_when_clean_eV": -0.2, "largest_move_of_a_slab_atom_Å": 0.26, "wavenumbers_cm-1": "437i 99 152 294 339 400 502 641 694 1117 1326 1387 2771 3009 3071", "structure_Å": "C1 0.00 0.00 0.04; C2 -0.45 -0.69 1.99; H3 -0.71 0.32 2.30; H4 0.57 -0.95 2.28; H5 -1.17 -1.40 2.47; Mo(s) -1.29 0.72 -1.46; Mo(s) 0.82 -1.26 -1.51; Mo(s) 1.58 1.18 -0.65; Mo(s) -1.17 -1.77 0.11"}}, "run_times": ["a search for a fragment's poses with the learned potential PET-MAD (71 atoms): 226 s on 16 vCPUs (Intel Xeon).", "a search for a step's saddles with the learned potential PET-MAD (71 atoms): 711 s on 16 vCPUs (Intel Xeon).", "rev-vdW-DF2 search for a saddle and its ends in our DFT code, with the learned potential PET-MAD choosing the steps (71 atoms): 1,983 s on 16 vCPUs (AMD EPYC).", "rev-vdW-DF2 relaxation of a slab in our DFT code (66 atoms): 29 s on 16 vCPUs (AMD EPYC).", "rev-vdW-DF2 single point on a slab in our DFT code, with a search for lower electronic states, 3 runs (66 to 71 atoms): 16 to 315 s each on 16 vCPUs (AMD EPYC).", "r²SCAN+rVV10 single point on a slab in our DFT code, with a search for lower electronic states, 2 runs (66 to 71 atoms): 117 to 153 s each on 16 vCPUs (AMD EPYC).", "optB88-vdW single point on a slab in our DFT code, with a search for lower electronic states, 2 runs (66 to 71 atoms): 36 to 78 s each on 16 vCPUs (AMD EPYC).", "RPBE single point on a slab in our DFT code, with a search for lower electronic states, 2 runs (66 to 71 atoms): 34 to 64 s each on 16 vCPUs (AMD EPYC).", "searches for saddles and their ends with a learned potential, and not DFT (71 atoms): 52 s on one shared H100.", "rev-vdW-DF2 force constants of an adsorbate by finite differences in our DFT code (71 atoms): 683 s on 16 vCPUs (AMD EPYC)."]}